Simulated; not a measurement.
{"formula": "Ag6Au2Ga", "space_group": "C2/m", "property": "electric field gradients and quadrupole couplings", "method": {"name": "r²SCAN", "program": "dft", "known_error": "These runs use's own PAW data, which differ from the ground state's."}, "notes": ["The gradients are for atoms at rest. Vzz is the tensor's principal value of largest size. A coupling is the size of eQVzz/h, for the isotope's tabulated quadrupole moment Q (Stone, IAEA, INDC(NDS)-0833, 2021). A site's number counts its element's sites in the structure's order.", "Spin–orbit coupling is left out, which can move the gradients at and beside Au. In our tests it moved some heavy elements' by next to nothing, and Bi's in Bi₂Se₃ by over half."], "caution": "Some of these results are doubtful; see the notes after them.", "structure": {"cell": {"a": 7.403, "b": 14.309, "c": 2.991, "beta": 99.93}, "sites": [["Ag", "4i", 0.3317, 0, 0.1761], ["Ag", "8j", 0.1615, 0.3303, 0.3175], ["Au", "4g", 0, 0.1528, 0], ["Ga", "2c", 0, 0, 0.5]], "relaxed_in": "r²SCAN", "starting_structure": "a calculated one from the Alexandria database"}, "values": {"sites": {"Ag1": {"Vzz_1e21_V_per_m2": 0.61, "asymmetry": 0.33}, "Ag2": {"Vzz_1e21_V_per_m2": -1.66, "asymmetry": 0.55}, "Au": {"Vzz_1e21_V_per_m2": -2.82, "asymmetry": 0.12, "Vzz_axis": "along c", "isotope": "197Au", "quadrupole_coupling_size_MHz": 37.2, "highest_NQR_line_MHz": 18.7}, "Ga": {"Vzz_1e21_V_per_m2": 3.98, "asymmetry": 1.0, "isotope": "69Ga", "quadrupole_coupling_size_MHz": 16.5, "highest_NQR_line_MHz": 9.5}}}, "ground_state": {"method": "r²SCAN", "program": "dft", "energy_above_hull_meV_per_atom": 61, "magnetic_order": "none"}, "notes_on_the_results": {"notes": ["At Au, a coarser mesh of k-points changes the gradient by 25%.", "By Löwdin's projections in the DFT code, Au's d orbitals hold 9.73 electrons, and dxy + dx²−y² − (dxz + dyz)/2 − dz² is +0.01, with z along the axis of Vzz. These counts move charge from anions to cations, so they compare only between sites with like neighbours, and to about 0.03 electron. A positive imbalance makes Vzz more positive, but uneven p orbitals, which aren't counted, often outweigh it.", "The gradient at Au is less sure than the known error says. Those of linear gold(I) were 11 to 38% too small, and those of square-planar gold(III) up to 1.9 mm/s off, most of all where the measured one is near zero.", "At Ag1, Ag2 and Ga, a coarser mesh of k-points may change the gradient by up to a quarter, or by 0.04 × 10²¹ V/m² where it is small.", "Where the asymmetry is near 1, Vzz's sign and axis say little."]}, "run_times": {"this_property": ["r²SCAN single point with electric field gradients (9 atoms, 2,816 k-points): 42 s on 16 vCPUs (Intel Xeon).", "r²SCAN single point with electric field gradients on a coarser k-mesh as a check (9 atoms, 1,320 k-points): 44 s on 16 vCPUs (Intel Xeon).", "r²SCAN single point (9 atoms, 648 k-points): 19 s on 16 vCPUs (AMD EPYC).", "Together these used 28 vCPU-minutes."]}}